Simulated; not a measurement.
{"formula": "CoNi6Zn", "space_group": "P4/mmm", "property": "relaxed structure and formation energy", "method": {"name": "r²SCAN", "program": "dft", "known_error": "On magnetic metals in our tests, it missed measured formation enthalpies by 0.08 eV per atom and volumes by 2% on average. Its competing phases and elements may have used any of our builds. Put on one zero, their energies agreed within 0.13 meV per atom in nine of ten, but about one magnetic run in fifty ended in another state."}, "notes": ["A learned potential took the relaxation's first steps, and DFT finished it. No distortion of lower symmetry was looked for, except any that an order of spins or orbitals brings, so the crystal may be unstable against one.", "The hull is built from a list of measured and predicted phases of these elements, in the same method. Most of those were relaxed by a learned potential and then loosely by DFT, which in a few left the potential's cell as it was.", "In our tests the cohesive energies of 22 transition metals missed by 0.4 eV per atom on average, and a compound carries its elements' errors in proportion.", "The states at the Fermi level are averaged over about 0.1 eV.", "A label such as Ni1 counts that element's sites, in the structure's order.", "The formation energy is relative to ferromagnetic fcc Co (lower in r²SCAN than its usual form), ferromagnetic fcc Ni and hcp Zn.", "Our list of phases has no other structure of this formula, so none was compared.", "r²SCAN puts the magnetic metals Cr, Fe and Co too low in energy beside many of their compounds, so one that has been made can seem unstable, most of all where that element is among its competing phases. In our tests, the formation energies of CoSb, Co₂P, Zr₂Co, HfCo₂, FeGe, FeSi and Cr₃Si lay about 0.1 to 0.2 eV per atom above measured ones, but those of Pt's alloys with Cr or Fe (CrPt₃, FePt, FePt₃ and Fe₃Pt) lay about as far below.", "r²SCAN can give a metal moments that are too large, or that the real one lacks, and can choose the wrong order."], "structure": {"cell": {"a": 3.505, "c": 7.032}, "sites": [["Co", "1a", 0, 0, 0], ["Ni", "1c", 0.5, 0.5, 0], ["Ni", "1d", 0.5, 0.5, 0.5], ["Ni", "4i", 0, 0.5, 0.244], ["Zn", "1b", 0, 0, 0.5]], "relaxed_in": "r²SCAN", "before_relaxation": {"source": "a calculated one from the Alexandria database", "space_group": "P4/mmm", "cell": {"a": 3.551, "c": 7.09}, "sites": [["Co", "1a", 0, 0, 0], ["Ni", "1c", 0.5, 0.5, 0], ["Ni", "1d", 0.5, 0.5, 0.5], ["Ni", "4i", 0, 0.5, 0.2427], ["Zn", "1b", 0, 0, 0.5]]}}, "values": {"formation_energy_eV_per_atom": -0.065, "energy_above_hull_meV_per_atom": 5, "cohesive_energy_eV_per_atom": 4.33, "band_gap_eV": 0.0, "states_at_fermi_level_per_eV_per_atom": 0.69, "unenhanced_sommerfeld_coefficient_mJ_per_K2_per_mol_of_atoms": 1.62, "density_g_per_cm3": 9.16, "volume_Å3_per_atom": 10.8, "magnetic_order": "ferromagnetic", "kind_of_order_is_decided_in_this_method": true, "net_moment_μB_per_formula_unit": 5.76, "dimensions_of_bonding": 3, "is_polar": false, "nearest_neighbours_Å": {"Co–Ni": 2.45, "Ni–Ni": 2.45, "Ni–Zn": 2.48}, "neighbours": {"Co": "12 Ni (8 at 2.45 and 4 at 2.48 Å) [cuboctahedron]", "Ni1": "8 Ni at 2.45 Å and 4 Co at 2.48 Å [cuboctahedron]", "Ni2": "4 Zn at 2.48 Å and 8 Ni at 2.51 Å [cuboctahedron]", "Ni3": "2 Co at 2.45 Å, 8 Ni (2 at 2.45, 4 at 2.48 and 2 at 2.51 Å) and 2 Zn at 2.51 Å [cuboctahedron]", "Zn": "12 Ni (4 at 2.48 and 8 at 2.51 Å) [cuboctahedron]"}, "shortest_distances_of_other_pairs_Å": {"Co–Co": 3.5, "Zn–Zn": 3.5, "Co–Zn": 3.52}, "lowest_mixture_of_other_formulas": [{"formula": "CoNi8", "space_group": "I4/mmm", "share_of_atoms": 0.643, "formation_energy_eV_per_atom": -0.007, "structure_is_from": "Alexandria"}, {"formula": "NiZn", "space_group": "P4/mmm", "share_of_atoms": 0.25, "formation_energy_eV_per_atom": -0.254, "structure_is_from": "the Materials Project"}, {"formula": "CoNi", "space_group": "Pmma", "share_of_atoms": 0.107, "formation_energy_eV_per_atom": -0.024, "structure_is_from": "our own calculations"}], "energy_above_that_mixture_meV_per_atom": 5}, "notes_on_the_results": {"notes": ["The relaxed crystal is itself among the listed phases, one from Alexandria."]}, "run_times": {"relaxation_and_ground_state": ["The learned potential PET-OMat, first guess at the structure, which DFT may not use (8 atoms): 13 s on 4 vCPUs (AMD EPYC).", "r²SCAN single point, 8 runs: from 10 s (8 atoms, 100 k-points, spin-polarised) to 35 s (8 atoms, 980 k-points, spin-polarised) on 4 vCPUs (AMD EPYC), summing to 2.9 min.", "r²SCAN single point, 7 runs (spin-polarised): from 27 s (16 atoms, 512 k-points) to 80 s (32 atoms, 256 k-points) on 16 vCPUs (AMD EPYC), summing to 6.1 min.", "r²SCAN relaxation, 3 runs (spin-polarised): from 13 s (8 atoms, 432 k-points, 5 steps) to 1.7 min (32 atoms, 128 k-points, 7 steps) on 16 vCPUs (AMD EPYC), summing to 2.3 min.", "r²SCAN single point, 2 runs (16 atoms, 256 k-points, spin-polarised, light settings): 28 s to 3.1 min each on 16 vCPUs (AMD EPYC).", "r²SCAN single point with band energies (8 atoms, 980 k-points, bands at 242 k-points, spin-polarised): 16 s on 16 vCPUs (AMD EPYC).", "Together these used 3.5 vCPU-hours."]}}